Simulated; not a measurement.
{"material": "amorphous SiO₂/largely crystalline HfO₂ with an oxide layer of 50% Sn and 50% Te", "family": "dipole layers between amorphous silica and largely crystalline hafnia", "design": {"dopant": "Sn", "codopant": "Te", "share": 50}, "added_cations_1e14_per_cm2": {"Sn": 3.63, "Te": 3.63}, "method": "Learned potentials made this structure. NEP89 quenched the two films, and PET-MAD relaxed them, and then, with every mass set to 25 u, melted the middle of the stack at 5000 K, held it at 3200 K for 4.5 ps, cooled it to 1400 K in 9 ps and then to 100 K, and relaxed it. r²SCAN at 500 eV (PAW, Γ point, dipole correction) then relaxed it for up to 12 steps, towards 0.12 eV/Å. Atoms tagged 0 stayed where the potentials put them, and those tagged 2 moved as one body. The undoped stacks' and crystalline oxides' values were calculated beforehand in the DFT code, with the same PAW files. A threshold shift is the vacuum step of a blank, which is the same stack with a layer of HfO₂, less this stack's.", "check_against_measurements": "This method missed its check: for six elements, differences between mean shifts were 0.32 V off, where 0.25 was allowed and predicting no change gives 0.44. That supports a large change's direction, and not its size. The other quantities are unchecked. No measured shift was compared for Sn. No measured shift was compared for Te.", "limits": "There is no silicon channel, gate metal or fixed charge, and the layer was put at the interface by hand. The potentials have no explicit long-range electrostatics. PET-MAD's energies favour large dipoles more than r²SCAN's do, so it probably exaggerates differences between layers. The slab's free faces can set its gap. The melt's height is fixed by an assumed volume for each oxide, which the added thickness mostly repeats.", "note": "This is one small glass. Its step scatters from glass to glass by 0.6 to 1.2 V, depending on the layer, so only the mean of many is a prediction. A state's shares are as the DFT code divides it among the atoms, and another division would give other shares.", "zero_of_the_shifts": "The blank only adds HfO₂ to HfO₂, which should shift nothing, yet its vacuum step lies 0.26 ± 0.05 V from that of the stack with no layer, for an unknown cause. So the zero of these shifts is unsure by about that much, and those from the blank were mostly more negative than the measured ones.", "threshold_shift_of_all_cells_V": {"mean": -0.39, "standard_error": 0.078, "cells": 126, "mean_from_the_stack_with_no_layer": -0.134}, "r2SCAN": {"vacuum_step_hafnia_less_silica_eV": -0.083, "slab_gap_eV": 3.005, "highest_filled_state_shares": {"O": 0.95, "Si": 0.0, "Hf": 0.05, "Sn": 0.0, "Te": 0.0}, "lowest_empty_state_shares": {"O": 0.44, "Si": 0.04, "Hf": 0.01, "Sn": 0.0, "Te": 0.51}, "threshold_shift_V": -1.861, "largest_force_left_eV_per_angstrom": 0.064, "dopants": {"Sn": {"effective_coordination_number": 4.94, "oxygen_bond_angstrom": 2.023, "share_of_its_oxygens_on_Si": 0.35, "share_of_its_oxygens_on_Hf": 0.65}, "Te": {"effective_coordination_number": 3.15, "oxygen_bond_angstrom": 1.915, "share_of_its_oxygens_on_Si": 0.21, "share_of_its_oxygens_on_Hf": 0.71}}, "Si_O_Si_bridges": 39, "oxygens_on_one_Si": 17, "O_O_bonds": 0}, "structure_from_the_learned_potentials": {"cell_angstrom": [10.5, 10.5, 30.0], "elements": "O O O O O Si Si O Si Si Si Si O O O O O O Si O O O Si O Si Si O Si Si O O O O O O Si O O O O Si O O O O Si Si Si O O O Si Si Si O O O O O O O Si O O O Si O O Si Si O O Hf Hf O Hf Hf O Hf O O O O O Hf O O O O Hf O O Hf Hf Hf Hf Hf O Hf O O Hf Hf O O O O O O O O Hf O O Hf O Hf O O O O O Hf O O Hf O O O O O Hf O O O O Hf O Hf O O O Hf O Sn O O O O Sn O O Sn Te Te O Te Sn O Te O O O O O O O O", "tags": "111000101010110100111100010011000101110011101011010100111101110001110000212121122211121111122121111122212111222222222221211111122122211121121222111111111111111111111111", "positions_angstrom": [[7.425, 0.668, 9.894], [1.044, 8.155, 9.495], [1.302, 0.182, 11.938], [3.056, 2.138, 5.378], [9.836, 2.84, 7.67], [6.588, 8.017, 8.627], [10.374, 8.252, 10.593], [6.633, 6.939, 7.423], [2.654, 8.231, 9.358], [5.746, 5.693, 6.935], [9.241, 3.453, 11.885], [9.728, 3.36, 6.116], [9.44, 9.547, 10.443], [4.958, 8.044, 13.023], [7.892, 8.933, 8.472], [4.113, 2.56, 13.043], [4.562, 0.267, 6.545], [6.863, 2.815, 7.61], [7.604, 6.186, 10.609], [2.126, 2.689, 11.412], [7.89, 2.966, 11.154], [6.588, 7.325, 10.077], [1.737, 2.535, 6.211], [1.404, 1.349, 7.287], [3.181, 6.99, 6.79], [9.799, 5.388, 9.658], [0.522, 5.616, 8.619], [4.098, 9.515, 7.411], [5.558, 1.954, 13.427], [10.319, 6.479, 20.331], [2.936, 9.624, 8.563], [5.341, 8.984, 8.301], [10.031, 4.957, 6.241], [0.611, 3.09, 16.525], [1.696, 6.51, 6.389], [0.906, 1.637, 11.315], [3.323, 8.199, 10.841], [0.485, 8.19, 12.064], [3.284, 7.019, 8.425], [5.412, 4.876, 8.296], [2.686, 3.266, 12.832], [0.595, 1.539, 9.747], [10.142, 4.311, 10.782], [1.871, 3.975, 6.98], [1.584, 2.828, 13.948], [6.883, 3.196, 6.016], [9.284, 5.347, 19.912], [2.101, 2.997, 17.18], [3.531, 8.483, 6.289], [7.628, 6.285, 15.134], [0.426, 2.668, 5.255], [0.948, 9.465, 12.98], [5.512, 3.273, 8.41], [0.095, 1.511, 8.243], [8.192, 5.267, 9.336], [10.332, 9.59, 14.105], [9.458, 6.89, 10.407], [7.456, 5.682, 12.04], [6.562, 4.777, 5.886], [6.051, 1.158, 12.054], [10.015, 4.318, 18.852], [8.522, 10.185, 9.253], [9.449, 0.382, 8.145], [4.343, 6.039, 6.21], [8.344, 2.953, 5.408], [6.77, 1.873, 10.775], [5.639, 2.67, 9.9], [8.857, 3.758, 15.814], [0.892, 5.282, 7.081], [4.426, 1.811, 6.168], [4.299, 2.592, 7.592], [5.72, 2.302, 5.32], [7.432, 1.755, 24.315], [0.641, 2.918, 20.331], [2.179, 0.612, 24.734], [0.628, 8.22, 20.621], [3.931, 1.762, 24.314], [5.741, 9.402, 20.958], [9.246, 0.212, 19.419], [2.176, 5.865, 24.742], [0.428, 3.015, 22.735], [9.179, 8.305, 24.683], [5.99, 4.286, 20.891], [0.177, 1.598, 18.64], [5.455, 0.556, 19.489], [5.683, 0.611, 24.737], [5.425, 1.885, 20.961], [6.156, 3.377, 16.405], [7.928, 6.254, 19.735], [7.457, 2.635, 20.697], [7.541, 8.572, 13.896], [0.426, 5.54, 22.927], [3.926, 7.015, 24.312], [2.021, 0.237, 18.627], [9.179, 9.673, 23.205], [3.721, 3.103, 20.388], [7.389, 8.126, 20.562], [4.481, 7.5, 18.485], [9.18, 2.812, 17.587], [9.012, 8.655, 16.285], [9.176, 5.863, 24.745], [0.428, 1.758, 24.315], [5.68, 9.676, 23.209], [5.619, 6.938, 20.633], [5.678, 5.867, 24.741], [3.768, 9.962, 19.336], [6.755, 3.009, 13.6], [2.223, 9.333, 21.209], [7.431, 0.29, 22.917], [5.678, 3.054, 24.689], [9.179, 3.05, 24.697], [2.178, 9.679, 23.205], [2.175, 8.306, 24.678], [0.428, 8.266, 22.725], [7.429, 7.012, 24.314], [0.428, 0.293, 22.919], [9.178, 4.422, 23.222], [7.438, 3.013, 22.736], [5.675, 8.308, 24.684], [7.754, 9.037, 18.828], [3.929, 8.267, 22.726], [4.517, 2.214, 18.661], [4.853, 1.994, 16.591], [2.381, 9.139, 17.283], [6.036, 8.533, 16.249], [5.91, 7.386, 14.722], [2.076, 4.098, 21.17], [7.433, 8.262, 22.727], [3.928, 5.54, 22.929], [2.212, 1.556, 20.315], [3.932, 0.293, 22.921], [5.678, 4.428, 23.219], [2.18, 3.053, 24.689], [5.91, 0.482, 17.462], [0.416, 9.544, 19.101], [9.066, 4.254, 21.114], [0.427, 7.014, 24.311], [8.642, 0.785, 17.435], [3.897, 8.28, 20.482], [9.177, 0.606, 24.735], [7.683, 3.25, 18.816], [7.43, 5.539, 22.928], [2.176, 4.426, 23.218], [3.93, 3.015, 22.732], [7.408, 9.709, 16.954], [2.247, 7.414, 19.663], [9.438, 1.729, 20.784], [9.168, 9.216, 21.025], [10.075, 2.071, 12.094], [3.251, 5.314, 14.888], [2.053, 3.481, 18.698], [5.283, 5.387, 14.599], [7.076, 4.374, 14.944], [3.924, 9.338, 12.276], [5.715, 5.479, 19.347], [2.621, 1.421, 17.049], [9.148, 7.913, 14.57], [0.166, 3.995, 14.759], [3.786, 7.077, 15.721], [2.82, 7.337, 17.544], [1.256, 5.589, 15.184], [5.258, 1.107, 14.769], [9.304, 4.221, 13.305], [3.296, 3.702, 16.25], [7.379, 0.77, 19.912], [2.916, 4.858, 12.966], [3.939, 4.952, 19.511], [2.47, 9.072, 13.495]]}, "structure_after_r2SCAN": {"cell_angstrom": [10.5, 10.5, 30.0], "elements": "O O O O O Si Si O Si Si Si Si O O O O O O Si O O O Si O Si Si O Si Si O O O O O O Si O O O O Si O O O O Si Si Si O O O Si Si Si O O O O O O O Si O O O Si O O Si Si O O Hf Hf O Hf Hf O Hf O O O O O Hf O O O O Hf O O Hf Hf Hf Hf Hf O Hf O O Hf Hf O O O O O O O O Hf O O Hf O Hf O O O O O Hf O O Hf O O O O O Hf O O O O Hf O Hf O O O Hf O Sn O O O O Sn O O Sn Te Te O Te Sn O Te O O O O O O O O", "tags": "111000101010110100111100010011000101110011101011010100111101110001110000212121122211121111122121111122212111222222222221211111122122211121121222111111111111111111111111", "positions_angstrom": [[7.458, 0.687, 9.896], [1.084, 8.147, 9.52], [1.395, 0.206, 11.89], [3.056, 2.138, 5.378], [9.836, 2.84, 7.67], [6.588, 8.017, 8.627], [10.412, 8.266, 10.612], [6.633, 6.939, 7.423], [2.688, 8.232, 9.375], [5.746, 5.693, 6.935], [9.33, 3.482, 11.927], [9.728, 3.36, 6.116], [9.466, 9.547, 10.436], [5.112, 8.098, 13.044], [7.892, 8.933, 8.472], [4.214, 2.444, 13.08], [4.562, 0.267, 6.545], [6.863, 2.815, 7.61], [7.63, 6.2, 10.625], [2.236, 2.716, 11.434], [7.988, 2.993, 11.155], [6.602, 7.325, 10.079], [1.737, 2.535, 6.211], [1.404, 1.349, 7.287], [3.181, 6.99, 6.79], [9.827, 5.406, 9.687], [0.522, 5.616, 8.619], [4.098, 9.515, 7.411], [5.716, 1.994, 13.492], [10.807, 6.534, 20.421], [2.936, 9.624, 8.563], [5.341, 8.984, 8.301], [10.031, 4.957, 6.241], [0.931, 3.209, 16.574], [1.696, 6.51, 6.389], [1.0, 1.683, 11.308], [3.415, 8.193, 10.83], [0.551, 8.223, 12.068], [3.284, 7.019, 8.425], [5.412, 4.876, 8.296], [2.841, 3.252, 12.869], [0.63, 1.588, 9.739], [10.207, 4.344, 10.805], [1.871, 3.975, 6.98], [1.697, 2.837, 13.947], [6.883, 3.196, 6.016], [9.738, 5.437, 20.004], [2.421, 3.103, 17.234], [3.531, 8.483, 6.289], [7.875, 6.336, 15.2], [0.426, 2.668, 5.255], [1.076, 9.502, 12.952], [5.512, 3.273, 8.41], [0.095, 1.511, 8.243], [8.225, 5.288, 9.35], [10.505, 9.63, 14.116], [9.494, 6.908, 10.427], [7.53, 5.697, 12.058], [6.562, 4.777, 5.886], [6.202, 1.203, 12.106], [10.377, 4.418, 18.888], [8.532, 10.18, 9.261], [9.449, 0.382, 8.145], [4.343, 6.039, 6.21], [8.344, 2.953, 5.408], [6.85, 1.912, 10.794], [5.696, 2.683, 9.906], [9.127, 3.802, 15.86], [0.892, 5.282, 7.081], [4.426, 1.811, 6.168], [4.299, 2.592, 7.592], [5.72, 2.302, 5.32], [7.895, 1.806, 24.42], [1.047, 3.025, 20.4], [2.642, 0.662, 24.839], [1.063, 8.299, 20.727], [4.394, 1.813, 24.42], [6.178, 9.469, 21.05], [9.673, 0.286, 19.487], [2.639, 5.916, 24.847], [0.892, 3.066, 22.841], [9.642, 8.356, 24.789], [6.517, 4.385, 21.012], [0.556, 1.697, 18.692], [5.897, 0.622, 19.587], [6.147, 0.662, 24.843], [5.861, 1.98, 21.022], [6.453, 3.458, 16.487], [8.385, 6.343, 19.867], [7.917, 2.683, 20.811], [7.824, 8.553, 13.854], [0.889, 5.591, 23.033], [4.39, 7.066, 24.417], [2.458, 0.321, 18.708], [9.642, 9.724, 23.31], [4.128, 3.138, 20.492], [7.822, 8.202, 20.674], [4.894, 7.567, 18.54], [9.544, 2.875, 17.656], [9.294, 8.68, 16.31], [9.64, 5.914, 24.85], [0.891, 1.809, 24.42], [6.143, 9.727, 23.314], [6.05, 7.0, 20.708], [6.142, 5.918, 24.846], [4.202, 10.048, 19.44], [6.873, 3.1, 13.624], [2.678, 9.375, 21.307], [7.894, 0.341, 23.022], [6.141, 3.104, 24.794], [9.643, 3.101, 24.802], [2.641, 9.73, 23.311], [2.639, 8.357, 24.783], [0.891, 8.317, 22.83], [7.892, 7.063, 24.419], [0.891, 0.344, 23.024], [9.642, 4.473, 23.328], [7.901, 3.064, 22.841], [6.138, 8.358, 24.789], [8.137, 9.084, 18.907], [4.393, 8.318, 22.831], [4.874, 2.237, 18.75], [5.176, 2.051, 16.697], [2.813, 9.214, 17.38], [6.391, 8.628, 16.251], [6.165, 7.467, 14.748], [2.512, 4.151, 21.262], [7.897, 8.313, 22.833], [4.391, 5.59, 23.034], [2.609, 1.635, 20.381], [4.395, 0.344, 23.027], [6.142, 4.478, 23.325], [2.644, 3.103, 24.794], [6.292, 0.555, 17.536], [0.866, 9.646, 19.217], [9.561, 4.318, 21.194], [0.89, 7.065, 24.416], [9.023, 0.829, 17.507], [4.342, 8.354, 20.565], [9.641, 0.657, 24.84], [8.075, 3.283, 18.914], [7.894, 5.59, 23.033], [2.639, 4.476, 23.323], [4.394, 3.066, 22.838], [7.76, 9.756, 17.05], [2.68, 7.51, 19.711], [9.884, 1.785, 20.869], [9.612, 9.269, 21.101], [10.17, 2.099, 12.101], [3.514, 5.392, 14.919], [2.412, 3.588, 18.752], [5.55, 5.462, 14.616], [7.324, 4.425, 14.986], [4.065, 9.336, 12.245], [6.186, 5.512, 19.471], [2.968, 1.534, 17.112], [9.398, 7.922, 14.612], [0.385, 4.067, 14.795], [4.089, 7.17, 15.724], [3.223, 7.415, 17.652], [1.502, 5.658, 15.124], [5.503, 1.17, 14.859], [9.453, 4.254, 13.343], [3.592, 3.799, 16.269], [7.818, 0.817, 20.037], [3.176, 4.823, 13.015], [4.422, 4.973, 19.627], [2.602, 9.076, 13.425]]}, "run_times": ["melt and quench of 2 cells with the learned potential PET-MAD, 64 runs (168 atoms): 2,907 to 5,144 s each on 4 vCPUs (AMD EPYC).", "r²SCAN relaxation, 128 runs (168 atoms): 144 to 926 s each on 16 vCPUs (AMD EPYC, Intel Xeon).", "HSE06 single point, 4 runs (168 atoms): 432 to 620 s each on 16 vCPUs (AMD EPYC)."]}